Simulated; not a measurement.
{"formula": "Ca2SiSe4", "space_group": "Pnma", "property": "phonon spectrum", "method": {"name": "harmonic phonons by finite displacements in r²SCAN+rVV10", "program": "The DFT code for the forces and phonopy 4.13 for the interpolation, with our own scripts for the force constants and sums", "known_error": "In our tests of r²SCAN on insulators without moments, the highest optical frequency at Γ, without any longitudinal shift, was typically 1.3% from the measured one (91 crystals) and the entropy at 298 K 1.2% (62), with nine in ten within about 6 and 4%, but one soft polar mode was 30% too low."}, "notes": ["The force constants are from frozen waves at 8 distinct wavevectors, on a superlattice that is at least 13 Å across.", "The LO–TO splitting is from Born charges and ε∞ found by perturbation theory with r²SCAN.", "The optical frequencies at Γ are without the shift of the longitudinal modes.", "The sums over the modes are given whether or not the crystal survives to each temperature, and leave out anharmonicity and thermal expansion.", "An instability between the calculated wavevectors could be missed, as could a weak one to a uniform strain.", "The Debye temperature is that of a Debye spectrum with the same mean frequency, and can lie far from the usual one, which rests on the sound waves.", "The dispersion's lines are in the reciprocal axes of the conventional cell, and run from Γ up to the wave that doubles the primitive cell. A point with * is interpolated, which is least sure for the lowest branches, and can make a real mode imaginary. At ζ = 0 the longitudinal modes have their shift for that direction.", "Wavevectors q are in the reciprocal axes of the conventional cell.", "The remaining notes are on the crystal's structure and ground state.", "The gap in r²SCAN+rVV10 is typically 20 to 30% too narrow, by our tests."], "caution": "The crystal's structure or ground state is in some doubt; see the notes after the results.", "structure": {"cell": {"a": 14.038, "b": 8.527, "c": 6.521}, "sites": [["Ca", "4a", 0, 0, 0], ["Ca", "4c", 0.2275, 0.25, 0.4767], ["Si", "4c", 0.4074, 0.25, 0.9005], ["Se", "4c", 0.0586, 0.25, 0.7297], ["Se", "4c", 0.4085, 0.25, 0.2464], ["Se", "8d", 0.1702, 0.5399, 0.2606]], "relaxed_in": "r²SCAN+rVV10", "starting_structure": "a calculated one from the Materials Project"}, "values": {"has_imaginary_modes": false, "highest_frequency_cm-1": 462, "optical_frequencies_at_gamma_cm-1": [30, 45, 45, 49, 50, 58, 62, 65, 69, 70, 73, 78, 79, 84, 85, 88, 92, 95, 98, 100, 100, 103, 103, 106, 112, 116, 118, 119, 122, 131, 132, 134, 135, 138, 142, 142, 153, 153, 158, 162, 166, 166, 170, 174, 181, 182, 183, 188, 188, 190, 192, 194, 194, 196, 199, 199, 200, 209, 209, 212, 216, 222, 223, 230, 231, 237, 244, 248, 253, 391, 393, 400, 402, 404, 409, 412, 430, 432, 436, 439, 445], "highest_longitudinal_frequency_at_gamma_cm-1": 462, "frequencies_at_zone_boundary_cm-1": {"q = (1/2, 0, 0)": [22, 22, 27, 27, 41, 41, 43, 43, 59, 59, 64, 64, 79, 79, 80, 80, 84, 84, 90, 90, 92, 92, 97, 97, 104, 104, 110, 110, 121, 121, 122, 122, 128, 128, 132, 132, 146, 146, 149, 149, 150, 150, 166, 166, 169, 169, 175, 175, 182, 182, 192, 192, 194, 194, 196, 196, 199, 199, 202, 202, 208, 208, 220, 220, 222, 222, 235, 235, 241, 241, 252, 252, 392, 392, 401, 401, 406, 406, 430, 430, 434, 434, 442, 442], "q = (0, 0, 1/2)": [29, 29, 46, 46, 49, 49, 53, 53, 59, 59, 62, 62, 75, 75, 76, 76, 86, 86, 93, 93, 97, 97, 101, 101, 106, 106, 108, 108, 126, 126, 126, 126, 129, 129, 132, 132, 140, 140, 143, 143, 144, 144, 154, 154, 164, 164, 184, 184, 185, 185, 187, 187, 191, 191, 197, 197, 198, 198, 202, 202, 204, 204, 215, 215, 222, 222, 232, 232, 239, 239, 250, 250, 400, 400, 406, 406, 410, 410, 419, 419, 446, 446, 461, 461], "q = (1/2, 0, 1/2)": [29, 29, 41, 41, 45, 45, 62, 62, 62, 62, 66, 66, 66, 66, 81, 81, 88, 88, 89, 89, 96, 96, 101, 101, 105, 105, 106, 106, 127, 127, 128, 128, 130, 130, 130, 130, 141, 141, 142, 142, 143, 143, 156, 156, 164, 164, 181, 181, 183, 183, 190, 190, 194, 194, 195, 195, 196, 196, 203, 203, 209, 209, 211, 211, 222, 222, 237, 237, 237, 237, 248, 248, 401, 401, 406, 406, 412, 412, 417, 417, 447, 447, 460, 460], "q = (0, 1/2, 0)": [36, 36, 41, 41, 48, 48, 53, 53, 55, 55, 67, 67, 73, 73, 84, 84, 87, 87, 88, 88, 94, 94, 99, 99, 111, 111, 113, 113, 119, 119, 128, 128, 129, 129, 132, 132, 135, 135, 144, 144, 151, 151, 160, 160, 170, 170, 173, 173, 184, 184, 187, 187, 192, 192, 193, 193, 198, 198, 201, 201, 207, 207, 213, 213, 232, 232, 233, 233, 249, 249, 251, 251, 396, 396, 402, 402, 412, 412, 420, 420, 436, 436, 437, 437], "q = (1/2, 1/2, 0)": [36, 36, 36, 36, 49, 49, 49, 49, 64, 64, 64, 64, 79, 79, 79, 79, 87, 87, 87, 87, 96, 96, 96, 96, 114, 114, 114, 114, 121, 121, 121, 121, 131, 131, 131, 131, 140, 140, 140, 140, 157, 157, 157, 157, 172, 172, 172, 172, 186, 186, 186, 186, 191, 191, 191, 191, 200, 200, 200, 200, 209, 209, 209, 209, 233, 233, 233, 233, 250, 250, 250, 250, 397, 397, 397, 397, 418, 418, 418, 418, 437, 437, 437, 437], "q = (1/2, 1/2, 1/2)": [42, 42, 42, 42, 58, 58, 58, 58, 65, 65, 65, 65, 75, 75, 75, 75, 84, 84, 84, 84, 93, 93, 93, 93, 116, 116, 116, 116, 125, 125, 125, 125, 134, 134, 134, 134, 140, 140, 140, 140, 151, 151, 151, 151, 175, 175, 175, 175, 182, 182, 182, 182, 192, 192, 192, 192, 196, 196, 196, 196, 211, 211, 211, 211, 233, 233, 233, 233, 239, 239, 239, 239, 407, 407, 407, 407, 412, 412, 412, 412, 450, 450, 450, 450], "q = (0, 1/2, 1/2)": [42, 42, 48, 48, 56, 56, 57, 57, 62, 62, 67, 67, 75, 75, 76, 76, 78, 78, 85, 85, 88, 88, 102, 102, 114, 114, 117, 117, 120, 120, 128, 128, 133, 133, 136, 136, 140, 140, 143, 143, 149, 149, 150, 150, 172, 172, 179, 179, 179, 179, 186, 186, 190, 190, 193, 193, 195, 195, 197, 197, 206, 206, 215, 215, 232, 232, 233, 233, 236, 236, 242, 242, 406, 406, 407, 407, 409, 409, 415, 415, 447, 447, 452, 452]}, "dispersion_cm-1": {"(ζ, 0, 0)": {"ζ = 0": [0, 0, 0, 30, 45, 45, 49, 50, 58, 62, 65, 69, 70, 73, 78, 79, 84, 85, 89, 92, 95, 98, 100, 100, 103, 104, 106, 112, 116, 118, 119, 122, 131, 132, 134, 135, 138, 142, 142, 153, 153, 158, 162, 166, 166, 171, 174, 181, 182, 183, 188, 190, 192, 194, 194, 196, 199, 199, 199, 207, 209, 209, 212, 222, 223, 230, 231, 236, 237, 244, 252, 253, 391, 393, 400, 402, 404, 409, 430, 430, 432, 436, 439, 445], "ζ = 1/4*": [12, 14, 21, 29, 41, 42, 45, 53, 57, 63, 64, 64, 72, 78, 78, 81, 82, 87, 88, 91, 94, 96, 98, 99, 102, 104, 107, 113, 117, 117, 124, 125, 127, 128, 131, 137, 141, 144, 145, 151, 152, 155, 165, 166, 166, 172, 172, 180, 181, 182, 190, 191, 192, 194, 195, 197, 198, 199, 200, 205, 207, 211, 214, 222, 223, 226, 232, 237, 238, 243, 252, 253, 391, 393, 401, 402, 405, 408, 430, 430, 433, 435, 440, 444], "ζ = 1/2": [22, 22, 27, 27, 41, 41, 43, 43, 59, 59, 64, 64, 79, 79, 80, 80, 84, 84, 90, 90, 92, 92, 97, 97, 104, 104, 110, 110, 121, 121, 122, 122, 128, 128, 132, 132, 146, 146, 149, 149, 150, 150, 166, 166, 169, 169, 175, 175, 182, 182, 192, 192, 194, 194, 196, 196, 199, 199, 202, 202, 208, 208, 220, 220, 222, 222, 235, 235, 241, 241, 252, 252, 392, 392, 401, 401, 406, 406, 430, 430, 434, 434, 442, 442]}, "(0, ζ, 0)": {"ζ = 0": [0, 0, 0, 30, 45, 46, 49, 50, 58, 62, 66, 69, 70, 73, 78, 79, 85, 85, 88, 92, 95, 98, 100, 100, 103, 103, 106, 112, 116, 118, 119, 122, 132, 132, 134, 135, 138, 142, 142, 153, 153, 158, 162, 166, 167, 170, 174, 181, 183, 184, 187, 188, 190, 192, 194, 196, 199, 199, 199, 207, 209, 209, 212, 216, 222, 230, 231, 237, 244, 248, 248, 253, 393, 400, 402, 404, 409, 412, 414, 430, 432, 436, 439, 445], "ζ = 1/4*": [19, 22, 38, 38, 43, 46, 48, 50, 60, 61, 64, 66, 77, 78, 79, 81, 83, 84, 84, 91, 93, 95, 99, 102, 107, 107, 111, 116, 117, 119, 123, 123, 129, 132, 133, 136, 138, 139, 142, 144, 155, 156, 158, 166, 169, 172, 172, 173, 184, 185, 186, 188, 189, 193, 194, 197, 197, 198, 202, 203, 207, 207, 212, 215, 227, 230, 232, 236, 247, 248, 248, 253, 394, 398, 401, 404, 412, 413, 414, 427, 433, 435, 438, 442], "ζ = 1/2": [36, 36, 41, 41, 48, 48, 53, 53, 55, 55, 67, 67, 73, 73, 84, 84, 87, 87, 88, 88, 94, 94, 99, 99, 111, 111, 113, 113, 119, 119, 128, 128, 129, 129, 132, 132, 135, 135, 144, 144, 151, 151, 160, 160, 170, 170, 173, 173, 184, 184, 187, 187, 192, 192, 193, 193, 198, 198, 201, 201, 207, 207, 213, 213, 232, 232, 233, 233, 249, 249, 251, 251, 396, 396, 402, 402, 412, 412, 420, 420, 436, 436, 437, 437]}, "(0, 0, ζ)": {"ζ = 0": [0, 0, 0, 30, 45, 45, 49, 50, 58, 62, 65, 69, 70, 73, 78, 79, 84, 85, 88, 92, 95, 98, 100, 100, 103, 103, 106, 112, 116, 118, 119, 122, 131, 132, 134, 135, 138, 142, 142, 153, 153, 158, 162, 166, 166, 170, 181, 182, 183, 187, 188, 190, 192, 192, 194, 196, 198, 199, 199, 200, 209, 209, 212, 216, 222, 223, 230, 231, 244, 248, 253, 260, 391, 393, 400, 402, 404, 409, 412, 431, 432, 439, 445, 462], "ζ = 1/4*": [28, 29, 29, 40, 45, 50, 54, 55, 57, 58, 62, 65, 66, 74, 76, 81, 82, 85, 89, 91, 95, 97, 99, 103, 105, 107, 112, 112, 114, 117, 121, 128, 129, 130, 131, 138, 138, 143, 144, 144, 145, 156, 159, 165, 165, 166, 177, 182, 183, 190, 190, 191, 192, 192, 193, 196, 197, 198, 198, 202, 204, 206, 215, 218, 222, 222, 230, 234, 239, 246, 248, 257, 394, 398, 403, 404, 407, 409, 413, 425, 441, 442, 453, 462], "ζ = 1/2": [29, 29, 46, 46, 49, 49, 53, 53, 59, 59, 62, 62, 75, 75, 76, 76, 86, 86, 93, 93, 97, 97, 101, 101, 106, 106, 108, 108, 126, 126, 126, 126, 129, 129, 132, 132, 140, 140, 143, 143, 144, 144, 154, 154, 164, 164, 184, 184, 185, 185, 187, 187, 191, 191, 197, 197, 198, 198, 202, 202, 204, 204, 215, 215, 222, 222, 232, 232, 239, 239, 250, 250, 400, 400, 406, 406, 410, 410, 419, 419, 446, 446, 461, 461]}}, "density_of_states": {"bin_width_cm-1": 25, "percent_of_modes": [0, 6, 10, 11, 10, 12, 7, 15, 7, 8, 1, 0, 0, 0, 0, 2, 8, 4, 1]}, "mean_frequency_cm-1": 179, "mean_frequency_by_element_cm-1": {"Ca": 173, "Si": 367, "Se": 136}, "debye_temperature_of_the_mean_frequency_K": 344, "widest_gap_cm-1": 131, "branch_groups": [{"branches": 72, "range_cm-1": [0, 260], "kinetic_energy_percent": {"Se": 64, "Ca": 33}}, {"branches": 12, "range_cm-1": [391, 462], "kinetic_energy_percent": {"Si": 83, "Se": 16}}], "zero_point_energy_meV_per_atom": 33.4, "vibrational_free_energy_meV_per_atom": {"50 K": 33, "100 K": 28, "200 K": 7, "298 K": -23, "600 K": -161, "1000 K": -402}, "vibrational_entropy_J_per_K_mol_atoms": {"50 K": 4.7, "100 K": 12.9, "200 K": 25.8, "298 K": 34.6, "600 K": 51.3, "1000 K": 63.9}, "isochoric_heat_capacity_J_per_K_mol_atoms": {"50 K": 8.1, "100 K": 15.5, "200 K": 21.2, "298 K": 23.0, "600 K": 24.4, "1000 K": 24.8}, "isochoric_specific_heat_at_298_K_J_per_g_K": 0.38, "mean_on_site_force_constant_N_per_m": {"Ca": 79, "Si": 247, "Se": 116}, "rms_displacement_along_one_axis_at_298_K_Å": {"Ca": 0.127, "Si": 0.104, "Se": 0.12}, "rms_displacement_along_one_axis_at_0_K_Å": {"Ca": 0.056, "Si": 0.049, "Se": 0.047}, "rms_displacement_by_axis_at_298_K_Å": {"Ca": {"a": 0.136, "b": 0.123, "c": 0.12}, "Si": {"a": 0.11, "b": 0.108, "c": 0.092}, "Se": {"a": 0.125, "b": 0.123, "c": 0.11}}}, "ground_state": {"method": "r²SCAN+rVV10", "program": "dft", "energy_above_hull_meV_per_atom": 8, "magnetic_order": "none"}, "notes_on_the_results": {"notes": ["The zone's boundary is listed only where a wave doubles the cell. The softest mode there has 75% of its kinetic energy on Se and 19% on Ca, and moves the atoms mostly along b.", "The remaining notes are on the crystal's structure and ground state.", "Learned potentials relaxed some other structures of this formula and put them higher, and DFT didn't calculate them, so one may still be lower."]}, "run_times": {"this_property": ["r²SCAN+rVV10 single point, 115 runs: from 22 s (28 atoms, 32 k-points) to 71 s (56 atoms, 16 k-points) on 16 vCPUs (AMD EPYC), summing to 87 min.", "r²SCAN DFPT permittivity and Born charges with their ground state (28 atoms, 24 k-points, further k-points of its own for the field's response): 1.9 min on 16 vCPUs (AMD EPYC).", "phonopy, phonon spectrum and thermal properties from given force constants (28 atoms): 4 s on 4 vCPUs (AMD EPYC).", "phonopy, phonon density of states from given force constants (28 atoms): 3 s on 4 vCPUs (AMD EPYC).", "phonopy, phonon dispersion from given force constants (28 atoms): 2 s on 4 vCPUs (AMD EPYC).", "Together these used 24 vCPU-hours."]}}